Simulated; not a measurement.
{"material": "amorphous Ca₀.₈Ti₀.₂O₁.₂ on 4H-SiC", "family": "amorphous insulators on GaN and silicon carbide", "design": {"channel": "4H-SiC", "host": "Ca", "guest": "Ti", "share": 0.2, "nitrogen": 0}, "what": "one cell of amorphous Ca₀.₈Ti₀.₂O₁.₂", "formula": "Ca40Ti10O60", "method": "Quenched from the melt with the learned potential PET-MAD, which also gave the vibrations, and relaxed with its cell in r²SCAN (our DFT code). The gap with vibrations is from one snapshot, so its difference from the gap at rest is noisy. A gap is at Γ. It passes over one filled level for every 20 anions, and up to as many empty ones that are spread over fewer than ten atoms. The optical permittivity is from r²SCAN in VASP.", "check_against_measurements": {"summary": "Barriers for holes were compared with 18 photoemission values from three groups, mostly of simple oxides on GaN. A change of insulator within one group's values was 0.63 eV off, against 1.03 eV for predicting no change, but among the metal oxides alone it was hardly better than predicting no change. Barriers for electrons failed the same check (1.6 eV off, no better than no change), and oxynitrides, the interface's own dipole and the other properties are unchecked.", "properties": {"barrier for holes": {"bar": "missed, with an error in a change of 0.63 eV, where 0.5 was allowed and predicting no change gives 1.03", "least_change_taken_as_resolved": "0.65 eV"}}, "failed": {"barrier for electrons": "an error in a change of 1.63 eV, against a bar of 0.50 and 1.60 for predicting no change"}}, "known_limit": "Against 12 measured cases on GaN and SiC, ten of this method's conduction edges were within about 0.8 eV, as often high as low. MgO's was about 3 eV too low, and that of an oxide of Al and Ti 1.5 eV too high. So a change in the barrier for electrons between insulators was no better than predicting none.", "caveats": ["By our own rule, a cell is partly crystallised if its cations' strongest Bragg peak is over half a perfect crystal's. Glassy ones have 0.15 to 0.4 of it, and some lie between.", "The hybrid's gaps of these glasses can miss those of real films by about 2 eV either way. Silica's is 9.9 eV against a measured 8.9 (Afanas'ev and Stesmans, 2000), and MgO's barriers on GaN are 2.3 eV for holes and 0.1 for electrons, against a measured 1.2 and 2.8 (Supardan and colleagues, 2019)."], "quench_ps": 14.1, "partly_crystallised": false, "density_g_cm3": 2.965, "optical_permittivity_zz": 3.292, "gap_ev": {"r2scan": 3.476, "hse06": 4.453, "dielectric_dependent_pbe0": 5.649, "dielectric_dependent_pbe0_with_vibrations": 5.246}, "cations": {"Ca": {"anions_around": 5.525, "median_bond_angstrom": 2.358}, "Ti": {"anions_around": 4.3, "median_bond_angstrom": 1.833}}, "largest_force_left_ev_angstrom": 0.012, "structure_from_learned_potential": {"lattice_angstrom": [[12.011, 0.0, 0.0], [0.0, 12.011, 0.0], [0.0, 0.0, 12.011]], "sites_fractional": [["O", 0.5036, 0.4174, 0.3155], ["Ca", 0.9414, 0.2265, 0.6786], ["O", 0.076, 0.1389, 0.5817], ["O", 0.9405, 0.9147, 0.8986], ["O", 0.2085, 0.3429, 0.9512], ["Ca", 0.6354, 0.6556, 0.7413], ["Ca", 0.4437, 0.0718, 0.8866], ["Ca", 0.233, 0.7871, 0.6964], ["Ca", 0.637, 0.3832, 0.6756], ["O", 0.2111, 0.7176, 0.973], ["Ca", 0.3902, 0.3611, 0.8858], ["O", 0.5654, 0.228, 0.7749], ["O", 0.3224, 0.1468, 0.4929], ["O", 0.1412, 0.0612, 0.3582], ["O", 0.6106, 0.094, 0.5183], ["Ti", 0.9269, 0.3165, 0.3072], ["Ca", 0.7491, 0.8814, 0.8679], ["O", 0.8085, 0.6876, 0.8011], ["Ti", 0.5527, 0.477, 0.4571], ["O", 0.4428, 0.4385, 0.0668], ["Ca", 0.1784, 0.5304, 0.9321], ["Ca", 0.7469, 0.985, 0.6092], ["Ca", 0.1967, 0.305, 0.1354], ["O", 0.7707, 0.4951, 0.0424], ["O", 0.9962, 0.5278, 0.9137], ["O", 0.2076, 0.4206, 0.3936], ["Ti", 0.1983, 0.5317, 0.2809], ["Ca", 0.7139, 0.6642, 0.1032], ["O", 0.5527, 0.0508, 0.1963], ["O", 0.3561, 0.9473, 0.3269], ["Ca", 0.0572, 0.0673, 0.1857], ["Ca", 0.1099, 0.5578, 0.5112], ["O", 0.7557, 0.2366, 0.9462], ["O", 0.5256, 0.6976, 0.0738], ["O", 0.4336, 0.7448, 0.7332], ["Ca", 0.0192, 0.9867, 0.4903], ["O", 0.0483, 0.7607, 0.7485], ["Ca", 0.3386, 0.7454, 0.4254], ["O", 0.165, 0.9506, 0.7887], ["O", 0.8874, 0.0639, 0.1101], ["Ca", 0.9501, 0.4994, 0.0928], ["O", 0.9366, 0.6067, 0.5129], ["O", 0.8972, 0.4606, 0.2783], ["O", 0.9361, 0.3029, 0.4588], ["Ca", 0.8303, 0.4917, 0.8425], ["Ca", 0.6383, 0.3954, 0.9801], ["Ca", 0.4761, 0.1608, 0.6171], ["Ca", 0.2093, 0.9128, 0.9782], ["O", 0.6375, 0.8593, 0.7087], ["O", 0.933, 0.9274, 0.6494], ["O", 0.6789, 0.3776, 0.4508], ["Ca", 0.8889, 0.7334, 0.6334], ["O", 0.4224, 0.9965, 0.7002], ["Ca", 0.827, 0.4625, 0.5242], ["Ca", 0.3706, 0.3182, 0.3992], ["O", 0.4663, 0.3951, 0.5566], ["O", 0.9259, 0.8493, 0.3149], ["Ti", 0.2671, 0.0155, 0.4249], ["Ti", 0.8022, 0.9003, 0.3785], ["O", 0.1765, 0.1281, 0.0362], ["O", 0.4728, 0.6088, 0.4315], ["Ti", 0.6859, 0.1562, 0.8416], ["Ti", 0.465, 0.3068, 0.1372], ["Ca", 0.5652, 0.887, 0.092], ["Ca", 0.3913, 0.565, 0.6513], ["O", 0.6733, 0.8716, 0.3063], ["O", 0.3006, 0.186, 0.8081], ["O", 0.2518, 0.6557, 0.5696], ["O", 0.7998, 0.1033, 0.7549], ["O", 0.3035, 0.6372, 0.2594], ["Ca", 0.2272, 0.0787, 0.6691], ["O", 0.6342, 0.0368, 0.9164], ["Ca", 0.9152, 0.1117, 0.9396], ["Ca", 0.397, 0.6838, 0.9377], ["O", 0.7775, 0.817, 0.5023], ["O", 0.837, 0.0357, 0.4435], ["Ca", 0.9034, 0.8763, 0.1169], ["O", 0.2194, 0.9199, 0.5327], ["O", 0.6188, 0.4892, 0.8196], ["O", 0.8011, 0.247, 0.269], ["Ti", 0.4941, 0.8677, 0.6606], ["Ca", 0.7106, 0.138, 0.129], ["O", 0.6812, 0.6053, 0.2883], ["O", 0.3364, 0.5298, 0.8245], ["Ca", 0.9657, 0.7062, 0.9196], ["O", 0.6429, 0.563, 0.5717], ["Ca", 0.6296, 0.7169, 0.4337], ["O", 0.3491, 0.2475, 0.2297], ["O", 0.9447, 0.6836, 0.1189], ["O", 0.0541, 0.258, 0.2486], ["O", 0.8245, 0.3762, 0.6884], ["O", 0.4908, 0.8434, 0.5115], ["Ca", 0.3743, 0.0649, 0.1534], ["Ca", 0.5398, 0.9879, 0.3717], ["Ca", 0.7036, 0.4211, 0.2527], ["Ca", 0.909, 0.6519, 0.3223], ["O", 0.4346, 0.2173, 0.0184], ["Ca", 0.741, 0.2001, 0.4385], ["O", 0.3916, 0.9436, 0.0086], ["Ti", 0.1808, 0.2046, 0.9026], ["O", 0.0967, 0.6253, 0.3333], ["O", 0.7379, 0.8346, 0.0377], ["Ti", 0.0199, 0.9063, 0.7704], ["Ca", 0.4792, 0.5832, 0.2157], ["Ca", 0.1228, 0.2375, 0.4359], ["O", 0.614, 0.3001, 0.142], ["O", 0.0478, 0.1919, 0.8336], ["Ca", 0.1345, 0.7268, 0.1518], ["O", 0.1506, 0.4914, 0.1427], ["O", 0.0978, 0.8997, 0.1211]]}, "structure_after_r2scan": {"lattice_angstrom": [[12.179, 0.113, -0.039], [0.113, 11.881, 0.123], [-0.039, 0.123, 11.777]], "sites_fractional": [["O", 0.4938, 0.4213, 0.2981], ["Ca", 0.9333, 0.195, 0.6498], ["O", 0.0847, 0.1165, 0.5811], ["O", 0.9392, 0.9208, 0.8997], ["O", 0.208, 0.3612, 0.9401], ["Ca", 0.6353, 0.6472, 0.7483], ["Ca", 0.4487, 0.1037, 0.8807], ["Ca", 0.2378, 0.7276, 0.7576], ["Ca", 0.6227, 0.3902, 0.6701], ["O", 0.2396, 0.7226, 0.9752], ["Ca", 0.3861, 0.3869, 0.8737], ["O", 0.5678, 0.2266, 0.7615], ["O", 0.3221, 0.1493, 0.4871], ["O", 0.1427, 0.068, 0.3458], ["O", 0.615, 0.0798, 0.5124], ["Ti", 0.9216, 0.3133, 0.3128], ["Ca", 0.7521, 0.9228, 0.8696], ["O", 0.8039, 0.5979, 0.7842], ["Ti", 0.556, 0.4834, 0.4392], ["O", 0.4343, 0.4737, 0.0557], ["Ca", 0.1619, 0.5468, 0.94], ["Ca", 0.7526, 0.9697, 0.6082], ["Ca", 0.1892, 0.3114, 0.1248], ["O", 0.7634, 0.5241, 0.076], ["O", 0.9871, 0.5065, 0.9406], ["O", 0.2098, 0.42, 0.4051], ["Ti", 0.2012, 0.5353, 0.2914], ["Ca", 0.7064, 0.6875, 0.1501], ["O", 0.5726, 0.0537, 0.1943], ["O", 0.37, 0.9641, 0.3122], ["Ca", 0.0513, 0.0745, 0.1777], ["Ca", 0.1235, 0.549, 0.5319], ["O", 0.7675, 0.2769, 0.9208], ["O", 0.5305, 0.7139, 0.086], ["O", 0.4435, 0.7431, 0.7448], ["Ca", 0.034, 0.9649, 0.4859], ["O", 0.0325, 0.7218, 0.7884], ["Ca", 0.329, 0.7532, 0.4414], ["O", 0.1665, 0.9175, 0.7882], ["O", 0.8822, 0.0657, 0.0973], ["Ca", 0.949, 0.4991, 0.1201], ["O", 0.9476, 0.584, 0.5287], ["O", 0.8879, 0.4627, 0.3044], ["O", 0.9331, 0.2825, 0.4642], ["Ca", 0.8866, 0.4119, 0.8242], ["Ca", 0.6478, 0.4349, 0.9712], ["Ca", 0.4807, 0.1585, 0.6036], ["Ca", 0.2298, 0.9157, 0.9779], ["O", 0.6457, 0.8537, 0.72], ["O", 0.9438, 0.8983, 0.6529], ["O", 0.6744, 0.3737, 0.4408], ["Ca", 0.8897, 0.7036, 0.6484], ["O", 0.4318, 0.0015, 0.7066], ["Ca", 0.8217, 0.4525, 0.5209], ["Ca", 0.3707, 0.3219, 0.3976], ["O", 0.4712, 0.3928, 0.5458], ["O", 0.9397, 0.8518, 0.3197], ["Ti", 0.2727, 0.0233, 0.4085], ["Ti", 0.8115, 0.8928, 0.3777], ["O", 0.1272, 0.1528, 0.006], ["O", 0.4626, 0.6122, 0.441], ["Ti", 0.6981, 0.179, 0.8298], ["Ti", 0.4607, 0.3396, 0.1308], ["Ca", 0.568, 0.8997, 0.0742], ["Ca", 0.4058, 0.5645, 0.6436], ["O", 0.6887, 0.8523, 0.2976], ["O", 0.2804, 0.1866, 0.797], ["O", 0.2538, 0.6578, 0.583], ["O", 0.8012, 0.0891, 0.7583], ["O", 0.2972, 0.6472, 0.2661], ["Ca", 0.2369, 0.0487, 0.6679], ["O", 0.6463, 0.072, 0.929], ["Ca", 0.9386, 0.117, 0.9317], ["Ca", 0.4153, 0.6519, 0.947], ["O", 0.7893, 0.801, 0.5012], ["O", 0.8411, 0.0275, 0.4469], ["Ca", 0.9138, 0.8759, 0.1037], ["O", 0.2302, 0.9177, 0.5092], ["O", 0.545, 0.4947, 0.8133], ["O", 0.7994, 0.2484, 0.2626], ["Ti", 0.4993, 0.8673, 0.6725], ["Ca", 0.7116, 0.152, 0.1148], ["O", 0.6477, 0.5884, 0.3174], ["O", 0.3029, 0.5484, 0.8097], ["Ca", 0.885, 0.6646, 0.9386], ["O", 0.6405, 0.5605, 0.5717], ["Ca", 0.6266, 0.7167, 0.4506], ["O", 0.346, 0.2661, 0.2194], ["O", 0.9505, 0.6847, 0.1365], ["O", 0.0473, 0.2704, 0.2429], ["O", 0.8004, 0.3323, 0.672], ["O", 0.4961, 0.8446, 0.5205], ["Ca", 0.3985, 0.0883, 0.154], ["Ca", 0.5501, 0.9763, 0.3658], ["Ca", 0.7016, 0.423, 0.2447], ["Ca", 0.9276, 0.6545, 0.3437], ["O", 0.4274, 0.2456, 0.0122], ["Ca", 0.7366, 0.1949, 0.4366], ["O", 0.4027, 0.9746, 0.0071], ["Ti", 0.1608, 0.2357, 0.8774], ["O", 0.1034, 0.6278, 0.3519], ["O", 0.7499, 0.8158, 0.0167], ["Ti", 0.0229, 0.873, 0.7829], ["Ca", 0.4687, 0.6008, 0.2234], ["Ca", 0.1246, 0.2331, 0.4403], ["O", 0.6085, 0.3195, 0.1199], ["O", 0.0232, 0.2516, 0.8097], ["Ca", 0.1398, 0.7314, 0.1506], ["O", 0.1495, 0.4999, 0.151], ["O", 0.1036, 0.9079, 0.1131]]}, "run_times": ["r²SCAN and HSE06 on the channel's crystal in our DFT code (8 atoms): 8 s on 16 vCPUs (Intel Xeon).", "melt, quench and vibrations of the glass with PET-MAD, 6 runs (110 atoms): 1,774 to 5,575 s each on 4 vCPUs (AMD EPYC).", "r²SCAN relaxation of the glass in our DFT code, 6 runs (110 atoms): 183 to 879 s each on 16 vCPUs (Intel Xeon).", "levels of the glass in our DFT code, once with HSE06 and twice with dielectric-dependent PBE0, 6 runs (110 atoms): 366 to 695 s each on 16 vCPUs (AMD EPYC, Intel Xeon).", "melt and quench of the insulator on the channel with PET-MAD, 10 runs (279 atoms): 782 to 3,190 s each on 16 vCPUs (AMD EPYC, Intel Xeon).", "r²SCAN relaxation of the stack in our DFT code, 10 runs (375 atoms): 190 to 573 s each on 16 vCPUs (AMD EPYC, Intel Xeon)."]}